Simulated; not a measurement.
{"formula": "TlGdCu2F8", "space_group": "I422", "property": "band gap", "method": {"name": "HSE06, without phonons or spin–orbit coupling, but for the values that name the coupling", "program": "dft", "known_error": "In our tests on 44 magnetic insulators of 3d metals, HSE06 missed the measured gap, mostly an edge of absorption, by 0.7 eV on average, and was usually too wide."}, "notes": ["The least direct gap is taken within one spin.", "Excitations within a partly filled d shell can absorb light far below this gap.", "That is with the moments along c, and is only an estimate, since a magnet's band edges may be other states in the two methods.", "Coordinates of k are in the reciprocal axes of the conventional cell.", "The remaining notes are on the crystal's structure and ground state.", "r²SCAN can choose the wrong magnetic order, or give one to a crystal that really has none."], "caution": "The crystal's structure or ground state is in some doubt; see the notes after the results.", "values": {"band_gap_eV": 3.8, "gap_type": "between opposite spins", "valence_top_at": "zone-boundary point k = (0.5, 0.5, 0.5)", "conduction_bottom_at": "zone-boundary point k = (0.5, 0.5, 0)", "least_direct_gap_eV": 3.82, "least_direct_gap_at": "zone-boundary point k = (0.5, 0.5, 0)", "band_gap_with_spin_orbit_eV": 3.79}, "structure": {"cell": {"a": 5.85, "c": 10.286}, "sites": [["Tl", "2a", 0, 0, 0], ["Gd", "2b", 0, 0, 0.5], ["Cu", "4d", 0, 0.5, 0.25], ["F", "16k", 0.1303, 0.3041, 0.6246]], "relaxed_in": "r²SCAN", "starting_structure": "a calculated one, made by putting other elements into a structure from the Materials Project or the Crystallography Open Database and relaxing it with the learned potential PET-OMat"}, "ground_state": {"method": "r²SCAN", "program": "dft", "energy_above_hull_meV_per_atom": 38, "band_gap_eV": 1.84, "band_gap_with_spin_orbit_eV": 1.83, "magnetic_order": "ferromagnetic", "kind_of_order_is_decided_in_this_method": false}, "notes_on_the_results": {"notes": ["The valence top is in the majority spin, and the conduction bottom in the other.", "The gap with spin–orbit coupling is HSE06's, less the 0.01 eV that the coupling takes from the gap in r²SCAN on this structure.", "The remaining notes are on the crystal's structure and ground state.", "The magnetic order is undecided, since the lowest states are too close to rank with confidence.", "The gap depends on the order: in r²SCAN and on the same k-points, another state, with opposed spins and no net moment, has a gap that is 0.11 eV wider."]}, "run_times": {"this_property": ["HSE06 single point with band energies (12 atoms, 75 k-points, bands at 6 k-points, spin-polarised): 39 s on 16 vCPUs (AMD EPYC)."]}}